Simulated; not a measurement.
{"formula": "LiWSbO6", "space_group": "Pbcn", "property": "Bader charges", "method": {"name": "r²SCAN, with Bader's analysis of the density", "program": "our DFT code", "known_error": "In our tests on over 100 crystals, our DFT code's and VASP's mean charges of an element differed by 0.01 e in the median, and by about 0.3 e at most, in perchlorates, where our DFT code's match a calculation with all the electrons."}, "notes": ["Sites are numbered by element in the order of the structure's list, and are given only where an element's atoms differ by 0.05 e or more.", "A Bader charge is not an oxidation state: in a salt it's usually smaller, and in an alloy it also counts how the atoms share the space.", "Our own script averages the atoms' charges, and gives any maximum of the density on a bond between two like atoms of a non-metal or metalloid to those atoms.", "The values leave out spin–orbit coupling.", "The remaining notes are on the crystal's structure and ground state.", "In a wide-gap oxide of Ti, V, Nb, Ta, Mo or W, the gap in r²SCAN is typically 0 to 15% below the measured edge of absorption, by our tests."], "structure": {"cell": {"a": 4.683, "b": 17.485, "c": 4.992}, "sites": [["Li", "4c", 0, 0.0492, 0.25], ["W", "4c", 0, 0.3987, 0.25], ["Sb", "4c", 0, 0.7184, 0.25], ["O", "8d", 0.2047, 0.3646, 0.5584], ["O", "8d", 0.2431, 0.2933, 0.0777], ["O", "8d", 0.2475, 0.0415, 0.6047]], "relaxed_in": "r²SCAN", "starting_structure": "a calculated one from the Materials Project"}, "values": {"mean_charges_e": {"Li": 0.92, "W": 3.03, "Sb": 3.11, "O": -1.18}, "charges_of_unlike_sites_e": {"O1": -1.21, "O2": -1.28, "O3": -1.04}, "mean_basin_volumes_Å3": {"Li": 3.2, "W": 9.4, "Sb": 8.9, "O": 13.4}}, "ground_state": {"method": "r²SCAN", "program": "our DFT code", "energy_above_hull_meV_per_atom": 0, "magnetic_order": "none"}, "run_times": {"this_property": ["Our DFT code, r²SCAN single point with Bader charges (36 atoms, 112 k-points): 18 s on 16 vCPUs (AMD EPYC)."]}}